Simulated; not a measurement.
{"formula": "Na2PtCl2F4", "space_group": "C2/m", "property": "electric field gradients and quadrupole couplings", "method": {"name": "r²SCAN", "program": "dft", "known_error": "In our tests on 74 crystals, 83 quadrupole couplings of various elements lay typically 10% from the measured ones, and within 25% four times in five, though small ones can be far off."}, "notes": ["The gradients are for atoms at rest. Vzz is the tensor's principal value of largest size. A coupling is the size of eQVzz/h, for the isotope's tabulated quadrupole moment Q (Stone, IAEA, INDC(NDS)-0833, 2021).", "Spin–orbit coupling is left out, which can move the gradients at and beside Pt. In our tests it moved some heavy elements' by next to nothing, and Bi's in Bi₂Se₃ by over half.", "The remaining notes are on the crystal's structure and ground state.", "In our tests on compounds of Rh, Ir, Pd, Pt or Au with oxygen or a halogen, the gap in r²SCAN was typically 30 to 50% narrower than HSE06's, which may itself be too wide."], "values": {"sites": {"Na": {"Vzz_1e21_V_per_m2": 0.57, "asymmetry": 0.35, "isotope": "23Na", "quadrupole_coupling_size_MHz": 1.44, "highest_NQR_line_MHz": 0.737}, "Pt": {"Vzz_1e21_V_per_m2": null}, "Cl": {"Vzz_1e21_V_per_m2": 26.1, "asymmetry": 0.07, "Vzz_axis": "towards a neighbouring Pt", "isotope": "35Cl", "quadrupole_coupling_size_MHz": 51.6, "highest_NQR_line_MHz": 25.8}, "F": {"Vzz_1e21_V_per_m2": 21.1, "asymmetry": 0.1}}}, "structure": {"cell": {"a": 10.523, "b": 5.574, "c": 6.57, "beta": 111.15}, "sites": [["Na", "4i", 0.2628, 0, 0.8305], ["Pt", "2a", 0, 0, 0], ["Cl", "4i", 0.1775, 0, 0.3328], ["F", "8j", 0.1015, 0.2395, 0.9034]], "relaxed_in": "r²SCAN", "starting_structure": "a calculated one from the Alexandria database"}, "ground_state": {"method": "r²SCAN", "program": "dft", "energy_above_hull_meV_per_atom": 46, "magnetic_order": "none"}, "notes_on_the_results": {"notes": ["In 10²¹ V/m², Vzz comes out as −5.31 (asymmetry 0.62) at Pt. That isn't given as a value, since it's what is left of large parts that cancel, on which our codes have disagreed.", "By Löwdin's projections, Cl's p orbital along the axis of Vzz holds 1.53 electrons, and the two across it 1.96 each on average. These counts move charge from anions to cations, so they compare only between sites with like neighbours, and to about 0.03 electron. In our tests such counts followed large changes of a gradient, but not always those of about 10%."]}, "run_times": {"this_property": ["r²SCAN single point with electric field gradients (9 atoms, 245 k-points): 23 s on 4 vCPUs (Intel Xeon).", "r²SCAN single point (9 atoms, 245 k-points): 30 s on 4 vCPUs (Intel Xeon).", "Together these used 3.5 vCPU-minutes."]}}